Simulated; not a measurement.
{"material": "amorphous AlGaO₃ on GaAs", "family": "amorphous insulators on silicon, germanium and other cubic channels", "design": {"channel": "GaAs", "host": "Al", "guest": "Ga", "share": 0.5, "nitrogen": 0}, "what": "band alignment of amorphous AlGaO₃ and GaAs(001), as the mean of 10 stacks", "method": "A stack is periodic, with two abrupt interfaces on GaAs(001), and has no native oxide, interlayer, hydrogen or fixed charge. Both of the channel's faces end in Ga. The insulator has just enough extra anions to take the electrons of the faces' cut bonds. The insulator was melted and quenched between the faces by the learned potential PET-MAD, with every mass set to 25 u, under restraints that keep the channel whole, its back bonds free of anions, the anions apart and the film unpolarised. Then r²SCAN relaxed it for up to about eight steps at one k-point, with the channel's inner planes held, and lined up the two sides by the potentials at their atoms. The insulator's edges are medians over 6 cells of the glass alone, which PET-MAD quenched and r²SCAN relaxed. They are from PBE0 with 1/ε∞ of exact exchange, in one snapshot of PET-MAD's zero-point and 300 K vibrations. The channel's edges are HSE06's at r²SCAN's lattice, with the valence edge raised as spin–orbit coupling raises r²SCAN's. The code is our DFT code, but for the channel's lattice and spin–orbit shift and the glass's ε∞, which are VASP's. The optical permittivity is from r²SCAN in VASP.", "check_against_measurements": {"summary": "This method failed its check, against internal photoemission from one group on 12 channels and photoemission from seven groups on silicon. Between channels, a change in the insulator's conduction edge over the channel's valence edge was 0.68 eV off (root mean square), where 0.5 was allowed and predicting no change gives 0.70. A change of insulator was 0.69 eV off for electrons, against 0.64, and 0.87 for holes, against 0.92. Without silica, both were about twice as far off as predicting no change. Against internal photoemission, the conduction edges of insulators other than silica lay 0.5 eV too low on silicon, on average, and 0.5 eV too high on germanium. Barriers for holes were 0.7 eV too high on average, and Al₂O₃'s and HfO₂'s on silicon 0.9 to 2.3 eV too high. Nine of the alloy channels weren't compared, SiGe among them. The channel's gap, which the barrier for electrons subtracts, is unchecked, as are the density, the permittivity and the bonds.", "properties": {}}, "caveats": ["The potential feels no long-range field, and it sets where the ions near the interface end up, and so the interface's dipole. Melting eight pairs again in r²SCAN moved their mean barriers by up to 0.7 eV, and the standard errors leave that out.", "A stack has a gap if r²SCAN gives it over 0.3 eV at its one k-point. The others are averaged in, and the mean is unsound if they are the majority.", "By our own rule, a cell is partly crystallised if its cations' strongest Bragg peak is over half a perfect crystal's. Glassy ones have 0.15 to 0.4 of it, and some lie between.", "The hybrid's gaps of these glasses can miss those of real films by about 2 eV either way. Silica's is 9.9 eV against a measured 8.9 (Afanas'ev and Stesmans, 2000)."], "against_photoemission": "This very pair wasn't compared. In the check's Al₂O₃ on GaAs, the insulator's conduction edge over the channel's valence edge is 0.12 eV below one group's measured value, and the barrier for holes is 1.19 eV above what follows from that group's gap of the insulator. In the check's AlLaO₃ on GaAs, the insulator's conduction edge over the channel's valence edge is 0.48 eV above one group's measured value, and the barrier for holes is 0.13 eV below what follows from that group's gap of the insulator. This design may miss by another amount.", "percent_of_stacks_with_a_gap": 90.0, "channel_gap_ev": 1.231, "values": {"electron_barrier_ev": 0.803, "hole_barrier_ev": 3.793, "insulator_gap_ev": 5.827, "density_g_cm3": 3.887, "optical_permittivity": 2.937}, "standard_errors_of_sampling": {"electron_barrier_ev": 0.123, "hole_barrier_ev": 0.129, "insulator_gap_ev": 0.113, "density_g_cm3": 0.084, "optical_permittivity": 0.05}, "standard_deviation_between_stacks_ev": 0.332, "with_the_glass_edges_from": {"r2scan": {"electron_barrier_ev": -0.075, "hole_barrier_ev": 2.08}, "hse06": {"electron_barrier_ev": 0.246, "hole_barrier_ev": 2.893}, "dielectric_dependent_pbe0_at_rest": {"electron_barrier_ev": 0.935, "hole_barrier_ev": 3.892}}, "partly_crystallised_but_counted_with_the_rest": {"stacks": "0 of 10", "cells_of_the_glass": "0 of 6"}, "definitions": "The barrier for holes is the channel's valence edge less the insulator's, and that for electrons is the insulator's conduction edge less the channel's. By our own rule, the glass's valence edge passes over one filled level for every 20 anions, which in oxides usually puts it 0.2 to 0.7 eV under the highest, and with nitrogen can put it further. Its conduction edge passes over up to as many empty levels that are spread over fewer than ten atoms.", "run_times": ["r²SCAN and HSE06 on the channel's crystal in our DFT code (8 atoms): 46 s on 16 vCPUs (Intel Xeon).", "melt, quench and vibrations of the glass with PET-MAD, 6 runs (125 atoms): 2,563 to 3,198 s each on 4 vCPUs (AMD EPYC).", "r²SCAN relaxation of the glass in our DFT code, 6 runs (125 atoms): 83 to 258 s each on 16 vCPUs (AMD EPYC).", "levels of the glass in our DFT code, once with HSE06 and twice with dielectric-dependent PBE0, 6 runs (125 atoms): 264 to 330 s each on 16 vCPUs (AMD EPYC).", "melt and quench of the insulator on the channel with PET-MAD, 10 runs (255 atoms): 643 to 1,716 s each on 16 vCPUs (AMD EPYC, Intel Xeon).", "r²SCAN relaxation of the stack in our DFT code, 10 runs (255 atoms): 198 to 668 s each on 16 vCPUs (AMD EPYC, Intel Xeon)."]}